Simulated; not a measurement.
{"formula": "Li5AgCl6", "space_group": "C2/m", "property": "effective masses", "method": {"name": "r²SCAN without spin–orbit coupling or phonons, as the bare bands' conductivity masses, averaged over each edge's carriers at 300 K", "program": "The DFT code and BoltzTraP2 26.3.1", "known_error": "In our tests against HSE06 with spin–orbit coupling, r²SCAN's mean masses were 8% off for the electrons of 12 semiconductors and 13% off for the holes of nine, which were mostly too light."}, "notes": ["A carrier's mass is the harmonic mean over directions.", "The distance to the next band is the least at one k-point, among the states within 0.1 eV of the edge.", "Coordinates of k are in the reciprocal axes of the conventional cell.", "The remaining notes are on the crystal's structure and ground state.", "r²SCAN puts Cu's and Ag's filled d levels too high, so such a compound's gap is typically 1 to 2 eV too narrow, and can close."], "structure": {"cell": {"a": 6.397, "b": 11.073, "c": 6.383, "beta": 109.64}, "sites": [["Li", "2a", 0, 0, 0], ["Li", "4g", 0, 0.3348, 0], ["Li", "4h", 0, 0.1684, 0.5], ["Ag", "2d", 0, 0.5, 0.5], ["Cl", "4i", 0.2393, 0, 0.7639], ["Cl", "8j", 0.2395, 0.1745, 0.2453]], "relaxed_in": "r²SCAN", "starting_structure": "a calculated one from the Alexandria database"}, "values": {"electron_mass_mₑ": 0.61, "electron_masses_by_direction_mₑ": {"at 8° from [101]": 0.54, "along b": 0.61, "at 8° from [10−1]": 0.68}, "electron_density_of_states_mass_mₑ": 0.59, "effective_density_of_conduction_states_at_300_K_per_cm3": 1.1e+19, "conduction_bottom_at": "Γ", "distance_to_the_next_conduction_band_eV": 1.47, "hole_mass_mₑ": 1.7, "hole_masses_by_direction_mₑ": {"at 3° from [101]": 0.92, "along b": 1.8, "at 3° from [10−1]": 13}, "hole_density_of_states_mass_mₑ": 2.3, "effective_density_of_valence_states_at_300_K_per_cm3": 9e+19, "valence_top_at": "zone-boundary point k = (0, 1, 0)", "distance_to_the_next_valence_band_eV": 0.16}, "ground_state": {"method": "r²SCAN", "program": "dft", "energy_above_hull_meV_per_atom": 15, "magnetic_order": "none"}, "run_times": {"this_property": ["r²SCAN single point with band energies, 5 runs (12 atoms, 36 k-points): from 6 s (bands at 293 k-points) to 17 s (bands at 320 k-points) on 16 vCPUs, summing to 51 s.", "BoltzTraP2, band interpolation and Boltzmann transport (12 atoms, 3 bands, 584 irreducible k-points): 6 s on 4 vCPUs (AMD EPYC).", "Together these used 14 vCPU-minutes."]}}